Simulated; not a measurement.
{"formula": "AgCuOTe", "space_group": "P4/nmm", "property": "band gap", "method": {"name": "HSE06, without phonons or spin–orbit coupling", "program": "dft", "known_error": "In our tests HSE06 left no gap in two magnets that are measured to have one of about 1 eV or more."}, "notes": ["The calculation keeps the crystal's symmetry, so it could miss a gap that needs orbitals or charges to order, or atoms to pair.", "The remaining notes are on the crystal's structure and ground state.", "r²SCAN binds monovalent Cu in oxides too weakly against divalent Cu and the metal, by about 0.1 eV for each Cu atom in our test against measurement. So it makes Cu₂O unstable against CuO and Cu, though the real one is stable.", "r²SCAN can give a metal moments that are too large, or that the real one lacks, and can choose the wrong order."], "caution": "The crystal's structure or ground state is in some doubt; see the notes after the results.", "values": {"band_gap_eV": 0.0, "sizes_of_the_largest_moments_within_atomic_spheres_μB": {"Cu": 0.69}}, "structure": {"origin_choice": 2, "cell": {"a": 3.807, "c": 10.79}, "sites": [["Ag", "2c", 0.25, 0.25, 0.4173], ["Cu", "2c", 0.25, 0.25, 0.9692], ["O", "2a", 0.75, 0.25, 0], ["Te", "2c", 0.25, 0.25, 0.6857]], "relaxed_in": "r²SCAN", "starting_structure": "a calculated one from the Open Quantum Materials Database"}, "ground_state": {"method": "r²SCAN", "program": "dft", "energy_above_hull_meV_per_atom": 177, "band_gap_eV": 0.0, "band_gap_with_spin_orbit_eV": 0.0, "magnetic_order": "antiferromagnetic"}, "notes_on_the_results": {"notes": ["The remaining notes are on the crystal's structure and ground state.", "The crystal's relaxation moved far from the starting structure."]}, "run_times": {"this_property": ["HSE06 single point with band energies, 2 runs (16 atoms, 75 k-points, bands at 15 k-points, spin-polarised): 75 to 82 s each on 32 vCPUs (AMD EPYC).", "PBEsol+U single point, 2 runs (16 atoms, 8 k-points, spin-polarised): 10 to 12 s each on 4 vCPUs (AMD EPYC).", "PBEsol+U search for the lowest filling of the orbitals (16 atoms, 8 k-points, spin-polarised, light settings): 74 s on 4 vCPUs (AMD EPYC).", "Together these used 90 vCPU-minutes."]}}